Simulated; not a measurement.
{"material": "amorphous Si₀.₈Al₀.₂O₁.₉ on 4H-SiC", "family": "amorphous insulators on GaN and silicon carbide", "design": {"channel": "4H-SiC", "host": "Si", "guest": "Al", "share": 0.2, "nitrogen": 0}, "what": "one cell of amorphous Si₀.₈Al₀.₂O₁.₉", "formula": "Al8O76Si32", "method": "Quenched from the melt with the learned potential PET-MAD, which also gave the vibrations, and relaxed with its cell in r²SCAN (our DFT code). The gap with vibrations is from one snapshot, so its difference from the gap at rest is noisy. A gap is at Γ. It passes over one filled level for every 20 anions, and up to as many empty ones that are spread over fewer than ten atoms. The optical permittivity is from r²SCAN in VASP.", "check_against_measurements": {"summary": "Barriers for holes were compared with 18 photoemission values from three groups, mostly of simple oxides on GaN. A change of insulator within one group's values was 0.63 eV off, against 1.03 eV for predicting no change, but among the metal oxides alone it was hardly better than predicting no change. Barriers for electrons failed the same check (1.6 eV off, no better than no change), and oxynitrides, the interface's own dipole and the other properties are unchecked.", "properties": {"barrier for holes": {"bar": "missed, with an error in a change of 0.63 eV, where 0.5 was allowed and predicting no change gives 1.03", "least_change_taken_as_resolved": "0.65 eV"}}, "failed": {"barrier for electrons": "an error in a change of 1.63 eV, against a bar of 0.50 and 1.60 for predicting no change"}}, "known_limit": "Against 12 measured cases on GaN and SiC, ten of this method's conduction edges were within about 0.8 eV, as often high as low. MgO's was about 3 eV too low, and that of an oxide of Al and Ti 1.5 eV too high. So a change in the barrier for electrons between insulators was no better than predicting none.", "caveats": ["By our own rule, a cell is partly crystallised if its cations' strongest Bragg peak is over half a perfect crystal's. Glassy ones have 0.15 to 0.4 of it, and some lie between.", "The hybrid's gaps of these glasses can miss those of real films by about 2 eV either way. Silica's is 9.9 eV against a measured 8.9 (Afanas'ev and Stesmans, 2000), and MgO's barriers on GaN are 2.3 eV for holes and 0.1 for electrons, against a measured 1.2 and 2.8 (Supardan and colleagues, 2019)."], "quench_ps": 13.8, "partly_crystallised": false, "density_g_cm3": 2.328, "optical_permittivity_zz": 2.241, "gap_ev": {"r2scan": 5.43, "hse06": 6.562, "dielectric_dependent_pbe0": 9.377, "dielectric_dependent_pbe0_with_vibrations": 8.817}, "cations": {"Al": {"anions_around": 4.25, "median_bond_angstrom": 1.762}, "Si": {"anions_around": 4.031, "median_bond_angstrom": 1.616}}, "largest_force_left_ev_angstrom": 0.062, "structure_from_learned_potential": {"lattice_angstrom": [[11.901, 0.0, 0.0], [0.0, 11.901, 0.0], [0.0, 0.0, 11.901]], "sites_fractional": [["O", 0.6457, 0.9606, 0.1656], ["O", 0.1907, 0.8535, 0.5572], ["O", 0.7717, 0.6707, 0.6062], ["O", 0.3443, 0.9437, 0.6809], ["Si", 0.0736, 0.1492, 0.9265], ["Si", 0.1062, 0.9256, 0.3055], ["Al", 0.6087, 0.8327, 0.9134], ["Si", 0.8191, 0.6066, 0.3181], ["O", 0.4967, 0.104, 0.0823], ["O", 0.0542, 0.8585, 0.8071], ["O", 0.9916, 0.2959, 0.6576], ["Si", 0.9165, 0.2133, 0.1254], ["O", 0.6092, 0.5036, 0.7035], ["O", 0.288, 0.4257, 0.1771], ["Al", 0.6942, 0.6221, 0.718], ["Si", 0.048, 0.7509, 0.8866], ["Al", 0.9206, 0.2207, 0.5517], ["O", 0.4206, 0.547, 0.0993], ["O", 0.3866, 0.5287, 0.5366], ["Si", 0.3574, 0.9884, 0.3583], ["O", 0.0882, 0.8223, 0.2161], ["Si", 0.0513, 0.1685, 0.3346], ["O", 0.3326, 0.5892, 0.7531], ["Si", 0.7378, 0.0207, 0.8151], ["O", 0.2836, 0.8346, 0.1124], ["O", 0.395, 0.9165, 0.4683], ["Si", 0.4073, 0.4024, 0.4908], ["O", 0.0696, 0.2743, 0.8757], ["O", 0.5251, 0.4825, 0.2726], ["O", 0.636, 0.1663, 0.5108], ["O", 0.7984, 0.1416, 0.1228], ["O", 0.9221, 0.7188, 0.9083], ["O", 0.0165, 0.0706, 0.8335], ["Si", 0.8505, 0.4681, 0.8788], ["O", 0.8213, 0.1523, 0.6372], ["O", 0.9661, 0.562, 0.6289], ["O", 0.3711, 0.2497, 0.9636], ["O", 0.6788, 0.9587, 0.9161], ["O", 0.9569, 0.2258, 0.253], ["Si", 0.1683, 0.7622, 0.1263], ["Si", 0.7604, 0.0414, 0.2077], ["Si", 0.0561, 0.8728, 0.5462], ["O", 0.7315, 0.1, 0.3266], ["Si", 0.2689, 0.6184, 0.8691], ["O", 0.8962, 0.6375, 0.4246], ["O", 0.3057, 0.3194, 0.5454], ["O", 0.7098, 0.4285, 0.1605], ["O", 0.6495, 0.0467, 0.7098], ["Si", 0.6888, 0.2574, 0.8578], ["O", 0.0037, 0.1511, 0.0424], ["Si", 0.3251, 0.8648, 0.5727], ["Si", 0.3226, 0.6195, 0.616], ["Si", 0.3091, 0.1651, 0.8764], ["O", 0.644, 0.3046, 0.3312], ["O", 0.2443, 0.5207, 0.9611], ["O", 0.3523, 0.1186, 0.3879], ["O", 0.7108, 0.766, 0.0286], ["O", 0.8473, 0.9503, 0.775], ["Si", 0.3534, 0.8328, 0.9971], ["Al", 0.7522, 0.8214, 0.1612], ["O", 0.9765, 0.7697, 0.5834], ["Si", 0.283, 0.5358, 0.0937], ["O", 0.6361, 0.2718, 0.7204], ["Si", 0.8375, 0.4572, 0.1257], ["O", 0.0704, 0.0493, 0.2669], ["O", 0.3825, 0.3608, 0.3642], ["O", 0.7658, 0.148, 0.8605], ["O", 0.8991, 0.3433, 0.0845], ["Si", 0.9818, 0.9645, 0.7593], ["O", 0.1612, 0.2466, 0.3359], ["O", 0.7219, 0.5192, 0.3605], ["O", 0.7655, 0.7133, 0.255], ["Si", 0.394, 0.9486, 0.8056], ["Si", 0.6889, 0.1523, 0.6334], ["O", 0.9736, 0.4505, 0.8285], ["O", 0.0335, 0.8954, 0.4154], ["Al", 0.2891, 0.2476, 0.3975], ["O", 0.4818, 0.8768, 0.0434], ["O", 0.111, 0.7652, 0.0038], ["O", 0.2577, 0.2199, 0.7654], ["O", 0.3438, 0.7078, 0.9403], ["Si", 0.6502, 0.432, 0.285], ["Al", 0.7832, 0.6825, 0.924], ["Si", 0.0445, 0.348, 0.7668], ["Al", 0.2901, 0.3389, 0.6945], ["Si", 0.8987, 0.6584, 0.5604], ["Si", 0.4857, 0.232, 0.0327], ["O", 0.3007, 0.9113, 0.9014], ["O", 0.2397, 0.9303, 0.326], ["O", 0.4943, 0.8624, 0.8248], ["O", 0.4277, 0.3736, 0.7353], ["Si", 0.511, 0.9812, 0.1373], ["O", 0.6682, 0.7228, 0.8293], ["O", 0.2031, 0.1137, 0.9469], ["Si", 0.4294, 0.435, 0.1868], ["O", 0.2048, 0.6329, 0.1505], ["O", 0.7939, 0.5702, 0.8149], ["O", 0.771, 0.3611, 0.8749], ["O", 0.1919, 0.6142, 0.5897], ["O", 0.4429, 0.9666, 0.2519], ["Al", 0.0977, 0.563, 0.6853], ["O", 0.5299, 0.3692, 0.5424], ["O", 0.822, 0.2746, 0.4543], ["O", 0.1343, 0.6524, 0.8206], ["O", 0.8377, 0.5293, 0.0051], ["Si", 0.7139, 0.214, 0.4043], ["O", 0.41, 0.0797, 0.8393], ["O", 0.8404, 0.9331, 0.2006], ["Si", 0.5477, 0.3886, 0.6771], ["O", 0.019, 0.9755, 0.6293], ["O", 0.8923, 0.5352, 0.222], ["O", 0.5892, 0.2576, 0.9467], ["O", 0.0104, 0.1506, 0.4612], ["O", 0.3776, 0.7407, 0.5957], ["O", 0.1578, 0.4233, 0.724], ["O", 0.4846, 0.3211, 0.134]]}, "structure_after_r2scan": {"lattice_angstrom": [[11.896, 0.191, 0.056], [0.191, 12.044, -0.338], [0.056, -0.338, 11.614]], "sites_fractional": [["O", 0.6514, 0.9667, 0.1672], ["O", 0.1887, 0.8435, 0.5433], ["O", 0.775, 0.6744, 0.6087], ["O", 0.3332, 0.9346, 0.6843], ["Si", 0.0782, 0.1452, 0.9195], ["Si", 0.0998, 0.9422, 0.3051], ["Al", 0.6106, 0.8289, 0.9126], ["Si", 0.8111, 0.6067, 0.3256], ["O", 0.5025, 0.1062, 0.0812], ["O", 0.0391, 0.8321, 0.8009], ["O", 0.9744, 0.3286, 0.6464], ["Si", 0.9141, 0.2207, 0.1224], ["O", 0.6185, 0.4959, 0.695], ["O", 0.2723, 0.4251, 0.177], ["Al", 0.7012, 0.6129, 0.7142], ["Si", 0.0479, 0.7395, 0.8933], ["Al", 0.9116, 0.2345, 0.5507], ["O", 0.4188, 0.5389, 0.1314], ["O", 0.3982, 0.5311, 0.5234], ["Si", 0.3557, 0.9971, 0.3618], ["O", 0.0921, 0.829, 0.2226], ["Si", 0.0445, 0.1775, 0.3289], ["O", 0.3416, 0.5921, 0.7467], ["Si", 0.7329, 0.0164, 0.8091], ["O", 0.291, 0.8332, 0.1221], ["O", 0.3882, 0.9141, 0.4629], ["Si", 0.4134, 0.4041, 0.4773], ["O", 0.0657, 0.2393, 0.8274], ["O", 0.5079, 0.4786, 0.3099], ["O", 0.6379, 0.1656, 0.503], ["O", 0.8172, 0.1266, 0.1122], ["O", 0.9283, 0.7007, 0.9294], ["O", 0.0144, 0.038, 0.8707], ["Si", 0.8475, 0.4602, 0.8768], ["O", 0.8225, 0.1567, 0.634], ["O", 0.9753, 0.5801, 0.6401], ["O", 0.376, 0.2493, 0.9631], ["O", 0.6748, 0.9547, 0.9087], ["O", 0.9522, 0.2445, 0.2532], ["Si", 0.1743, 0.7665, 0.1292], ["Si", 0.7724, 0.0383, 0.2015], ["Si", 0.0554, 0.8774, 0.5444], ["O", 0.7466, 0.109, 0.3203], ["Si", 0.2811, 0.6164, 0.8707], ["O", 0.9006, 0.6281, 0.426], ["O", 0.3091, 0.3309, 0.5381], ["O", 0.682, 0.4478, 0.1633], ["O", 0.6532, 0.0431, 0.6966], ["Si", 0.6853, 0.2564, 0.8574], ["O", 0.0197, 0.1863, 0.0399], ["Si", 0.3207, 0.8599, 0.5662], ["Si", 0.3284, 0.6195, 0.6083], ["Si", 0.3193, 0.1647, 0.8688], ["O", 0.6465, 0.3089, 0.3238], ["O", 0.2661, 0.5187, 0.9588], ["O", 0.3583, 0.1246, 0.4062], ["O", 0.7127, 0.767, 0.0333], ["O", 0.8458, 0.9469, 0.7676], ["Si", 0.3602, 0.8325, 0.003], ["Al", 0.7533, 0.8176, 0.1706], ["O", 0.9711, 0.7804, 0.5708], ["Si", 0.286, 0.5333, 0.1002], ["O", 0.63, 0.2665, 0.7183], ["Si", 0.8109, 0.4591, 0.1247], ["O", 0.0506, 0.0557, 0.2559], ["O", 0.3708, 0.3561, 0.3492], ["O", 0.7575, 0.1432, 0.8602], ["O", 0.8645, 0.3396, 0.0816], ["Si", 0.981, 0.9502, 0.7697], ["O", 0.1615, 0.2394, 0.3283], ["O", 0.7129, 0.5269, 0.3723], ["O", 0.76, 0.7164, 0.2687], ["Si", 0.3955, 0.9401, 0.8064], ["Si", 0.6904, 0.1491, 0.6272], ["O", 0.9791, 0.4352, 0.8559], ["O", 0.0293, 0.9205, 0.4195], ["Al", 0.2834, 0.2472, 0.3997], ["O", 0.4891, 0.878, 0.0441], ["O", 0.1195, 0.776, 0.0036], ["O", 0.2796, 0.2189, 0.7538], ["O", 0.3545, 0.7068, 0.9433], ["Si", 0.6384, 0.4399, 0.2968], ["Al", 0.7856, 0.6724, 0.9297], ["Si", 0.0423, 0.348, 0.7605], ["Al", 0.297, 0.3409, 0.6927], ["Si", 0.9034, 0.6646, 0.5633], ["Si", 0.4868, 0.2339, 0.039], ["O", 0.3068, 0.9108, 0.91], ["O", 0.2317, 0.9616, 0.3248], ["O", 0.4975, 0.853, 0.8175], ["O", 0.431, 0.3827, 0.7332], ["Si", 0.5173, 0.9879, 0.1379], ["O", 0.6705, 0.7096, 0.8342], ["O", 0.2103, 0.1186, 0.9341], ["Si", 0.411, 0.4252, 0.2162], ["O", 0.2041, 0.6373, 0.1486], ["O", 0.8069, 0.561, 0.8047], ["O", 0.7692, 0.3564, 0.8616], ["O", 0.1987, 0.6048, 0.5839], ["O", 0.4433, 0.9764, 0.2518], ["Al", 0.1087, 0.5605, 0.6847], ["O", 0.5307, 0.361, 0.5326], ["O", 0.8112, 0.2896, 0.4603], ["O", 0.1429, 0.6428, 0.8265], ["O", 0.814, 0.5272, 0.0039], ["Si", 0.7135, 0.2215, 0.4009], ["O", 0.4176, 0.0703, 0.8378], ["O", 0.8458, 0.9244, 0.2009], ["Si", 0.5506, 0.3863, 0.6711], ["O", 0.032, 0.9754, 0.6451], ["O", 0.8771, 0.5303, 0.2212], ["O", 0.5917, 0.2659, 0.9561], ["O", 0.0074, 0.1644, 0.4593], ["O", 0.3774, 0.7382, 0.5852], ["O", 0.1583, 0.4187, 0.7244], ["O", 0.477, 0.3181, 0.1497]]}, "run_times": ["r²SCAN and HSE06 on the channel's crystal in our DFT code (8 atoms): 8 s on 16 vCPUs (Intel Xeon).", "melt, quench and vibrations of the glass with PET-MAD, 6 runs (116 atoms): 2,184 to 2,346 s each on 4 vCPUs (AMD EPYC).", "r²SCAN relaxation of the glass in our DFT code, 6 runs (116 atoms): 107 to 225 s each on 16 vCPUs (AMD EPYC, Intel Xeon).", "levels of the glass in our DFT code, once with HSE06 and twice with dielectric-dependent PBE0, 6 runs (116 atoms): 189 to 423 s each on 16 vCPUs (AMD EPYC).", "melt and quench of the insulator on the channel with PET-MAD, 10 runs (296 atoms): 712 to 4,034 s each on 16 vCPUs (AMD EPYC, Intel Xeon).", "r²SCAN relaxation of the stack in our DFT code, 10 runs (392 atoms): 170 to 347 s each on 16 vCPUs (AMD EPYC, Intel Xeon)."]}